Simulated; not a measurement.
{"formula": "Sr2TeSe", "space_group": "R-3m", "property": "refractive index and optical absorption", "method": {"name": "r²SCAN+rVV10 by independent particles, moved to HSE06's gap, without excitons, local fields, phonons or spin–orbit coupling", "program": "dft", "known_error": "In our tests on 54 crystals with direct gaps over 1.2 eV, it missed the refractive index measured below the gap by 3% on average, while Abbe numbers were about a quarter too high, and absorption near the edge was often only half the measured."}, "notes": ["If p, d or f levels of Te form a band edge, spin–orbit coupling mixes them, which can shrink the spread between polarisations.", "The onsets share the error of HSE06's gap. In our tests on 150 semiconductors to which it gave 1 to 4 eV, HSE06 missed the measured gap by 0.3 eV on average, and was up to about 1 eV too narrow in ionic ones.", "Coordinates of k are in the reciprocal axes of the conventional cell.", "The remaining notes are on the crystal's structure and ground state.", "The gap in r²SCAN+rVV10 is typically 20 to 30% too narrow, by our tests.", "With spin–orbit coupling a gap in r²SCAN+rVV10 is usually too narrow, so it needn't be nearer the real one than the gap without."], "caution": "Some of these results are doubtful; see the notes after them.", "values": {"refractive_index_at_long_wavelengths": 2.26, "electronic_permittivity": 5.12, "refractive_index_at_589_nm": 2.4, "birefringence_at_long_wavelengths": 0.004, "birefringence_at_589_nm": 0.001, "abbe_number": null, "onset_of_direct_absorption_at_1_per_μm_eV": 3.22, "onset_above_band_gap_eV": 0.7, "onset_of_direct_absorption_at_10_per_μm_eV": 3.48, "direct_absorption_at_589_nm_per_μm": 0, "efficiency_of_an_ideal_solar_cell_0.5_μm_thick_by_direct_absorption_percent": 2.0}, "structure": {"cell": {"a": 4.557, "c": 22.413}, "sites": [["Sr", "6c", 0, 0, 0.2449], ["Te", "3a", 0, 0, 0], ["Se", "3b", 0, 0, 0.5]], "relaxed_in": "r²SCAN+rVV10", "starting_structure": "a calculated one from the Alexandria database"}, "ground_state": {"method": "r²SCAN+rVV10", "program": "dft", "energy_above_hull_meV_per_atom": 17, "magnetic_order": "none"}, "notes_on_the_results": {"notes": ["Every transition is moved up by 0.45 eV, which makes the least direct gap 3.21 eV, as in HSE06. The band gap in HSE06 is 2.51 eV, and without phonons nothing is absorbed between the two.", "The transition across r²SCAN+rVV10's least direct gap, at the zone-boundary point k = (0, 0.5, 1), is allowed: its Kane energy 2|p|²/m is 1.82 eV, as a mean over polarisations (2.7 across c and 0.00 along c).", "Some polarisation reaches 1 per μm at 3.21 eV, and at 3.42 eV all of them do, a spread of 0.20 eV. By axis, it is first reached at 3.21 eV across c and 3.42 eV along c.", "Up to 10 eV, the mean ε₂, smoothed, has peaks of 5.4 at 4.4 eV, 7.4 at 5.5 eV and 7.8 at 6.3 eV.", "The mean index rises by 0.1230 from 656 to 486 nm, for an Abbe number of 11.4, which doesn't count, since with phonons the crystal would absorb some of that light across its indirect gap.", "Sunlight (AM1.5G) offers 6.1 mA/cm² above the band gap of 2.51 eV, of which a film 500 nm thick on a mirror, with no reflection at its front, absorbs 1.0 by direct transitions. With only the radiative loss of a perfect absorber with that gap, a film's efficiency would be 2.0%. With so indirect a gap a real film also absorbs with a phonon's help, as silicon does, and could be far more efficient.", "Spin–orbit coupling, which is left out, narrows the least direct gap by 0.14 eV, and may move the onsets by as much."]}, "run_times": {"this_property": ["HSE06 single point with band energies (4 atoms, 64 k-points, bands at 1 k-point): 11 s on 16 vCPUs (AMD EPYC).", "r²SCAN+rVV10 single point with independent-particle optics, 2 runs (4 atoms, 108 k-points): 11 s (1 k-point for the optics, 21 empty bands) and 2.1 min (34 empty bands) on 4 vCPUs (AMD EPYC).", "Together these used 12 vCPU-minutes."]}}